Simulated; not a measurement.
{"formula": "C2H5LiO2", "space_group": "Pbca", "property": "refractive index and optical absorption", "method": {"name": "r²SCAN+rVV10 by independent particles, moved to HSE06's gap, without excitons, local fields, phonons or spin–orbit coupling", "program": "dft", "known_error": "In our tests on 54 crystals with direct gaps over 1.2 eV, it missed the refractive index measured below the gap by 3% on average, while Abbe numbers were about a quarter too high, and absorption near the edge was often only half the measured."}, "notes": ["Local fields would lower the index and the absorption most for light polarised perpendicular to its layers. In our tests on four layered semiconductors, that index less the one within the layers was 0.2 to 0.6 too high, so a large birefringence may be half the real one, and a small one many times too small or of the wrong sign.", "The onsets share the error of HSE06's gap. In our tests on 19 crystals other than halides to which it gave over 6 eV, HSE06 missed the measured gap, mostly an edge of absorption, by 0.65 eV on average, and was usually too narrow.", "Coordinates of k are in the reciprocal axes of the conventional cell.", "The remaining notes are on the crystal's structure and ground state.", "The gap in r²SCAN+rVV10 is typically 20 to 30% too narrow, by our tests."], "values": {"refractive_index_at_long_wavelengths": 1.55, "electronic_permittivity": 2.42, "refractive_index_at_589_nm": 1.57, "refractive_index_at_589_nm_by_polarisation": {"along a": 1.56, "along b": 1.56, "along c": 1.58}, "birefringence_at_long_wavelengths": 0.019, "birefringence_at_589_nm": 0.02, "abbe_number": 67, "onset_of_direct_absorption_at_1_per_μm_eV": 6.8, "onset_above_band_gap_eV": 0.11, "onset_of_direct_absorption_at_10_per_μm_eV": 7.34, "direct_absorption_at_589_nm_per_μm": 0, "efficiency_of_an_ideal_solar_cell_0.5_μm_thick_by_direct_absorption_percent": 0.0}, "structure": {"cell": {"a": 5.013, "b": 7.895, "c": 15.76}, "sites": [["Li", "8c", 0.1274, 0.1411, 0.0136], ["H", "8c", 0.0788, 0.5204, 0.2925], ["H", "8c", 0.1268, 0.7353, 0.1972], ["H", "8c", 0.1628, 0.1065, 0.4222], ["H", "8c", 0.1917, 0.6327, 0.8319], ["H", "8c", 0.2127, 0.1132, 0.6316], ["C", "8c", 0.1023, 0.6874, 0.6393], ["C", "8c", 0.1244, 0.063, 0.8466], ["O", "8c", 0.0571, 0.7123, 0.0671], ["O", "8c", 0.1584, 0.5319, 0.4225]], "relaxed_in": "r²SCAN+rVV10", "starting_structure": "a measured one from the Crystallography Open Database"}, "ground_state": {"method": "r²SCAN+rVV10", "program": "dft", "energy_above_hull_meV_per_atom": 166, "magnetic_order": "none"}, "notes_on_the_results": {"notes": ["Every transition is moved up by 1.19 eV, which makes the least direct gap 6.79 eV, as in HSE06. The band gap in HSE06 is 6.69 eV, and without phonons nothing is absorbed between the two.", "The transition across r²SCAN+rVV10's least direct gap, at a point near k = (0.2, 0, 0), is weak: its Kane energy 2|p|²/m is 0.17 eV, as a mean over polarisations (0.00 along a, 0.00 along b and 0.51 along c). That is summed over the 2 transitions within about 0.03 eV of the lowest. The first transition at that point whose mean Kane energy is 1 eV or more lies 1.31 eV higher.", "Some polarisation reaches 1 per μm at 6.79 eV, and at 6.94 eV all of them do, a spread of 0.14 eV. By axis, it is first reached at 6.87 eV along a, 6.94 eV along b and 6.79 eV along c.", "Up to 14 eV, the mean ε₂, smoothed, has a peak of 1.2 at 8.3 eV."]}, "run_times": {"this_property": ["HSE06 single point with band energies (80 atoms, 8 k-points, bands at 6 k-points): 59 s on 16 vCPUs (AMD EPYC).", "r²SCAN+rVV10 single point with independent-particle optics, 2 runs (80 atoms, 30 k-points): 29 s (1 k-point for the optics, 127 empty bands) and 6.0 min (178 empty bands) on 16 vCPUs (AMD EPYC).", "Together these used 2.0 vCPU-hours."]}}